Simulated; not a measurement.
{"fragment": "Mo(C6H6)2", "formula": "MoC12H12", "covered_by": "NH*, 16 in the cell, or 9.1 a nm²", "abbreviations": {"C6H6": "benzene, C6H6"}, "face": "Mo(110)", "about": "Part of a network of reactions for the thermal atomic layer deposition of Mo on itself. The slab was cut from the crystal at rev-vdW-DF2's lattice (a = 3.149 Å), and is 6.7 Å thick, with its lowest 50% of atoms held. In rev-vdW-DF2's tests of this slab with Cl, CO and an adatom, a finer k-mesh than the energies' moved an energy of adsorption by up to 0.03 eV (1.5%), a wider cell (where the site was the same) by 0.02 eV (0.8%), and more held layers by 0.02 eV (0.9%), where the percentages are of those energies' mean size. ", "method": "Plane-wave PAW DFT in our DFT code. rev-vdW-DF2 made the structures and vibrations, from starts that learned potentials proposed, and r²SCAN+rVV10, optB88-vdW and RPBE are single points on those structures. optB88-vdW is close kin to rev-vdW-DF2, so their agreement shows little. RPBE has no dispersion, so it binds large fragments too weakly, to the slab and to each other. A star marks what is adsorbed. Energies are electronic, with no zero-point energy unless they say so. PET-MAD ran with D3 dispersion. The slab is Mo100, with its lowest 50 atoms held, in a cell of 1.75 nm² by 27.5 Å, with a dipole correction. Its k-mesh is 2×2 shifted for structures and 3×3 for energies, which are extrapolated from a Gaussian smearing of 0.2 eV. Each energy had a search for lower electronic states. rev-vdW-DF2's also tested for a magnet, and the other methods have spin only where it found one. In a bond or a structure the slab's atoms are marked (s) and the layer's (l), and z is from the slab's highest atom under the layer alone. Atoms count as bonded within 1.22 times the sum of their covalent radii plus 0.1 Å, and hollows of different stacking aren't told apart. Wavenumbers are with the slab held still, so by the reduced mass the stretch of a bond to one of its atoms is too low, by up to about half where that atom is much the lighter. The layer is held still too, so the stretch of a heavy atom's bond to one of its light atoms can be several times too low. The layer's copies are spectators, and whatever the equation names is added to them. Every structure has that same count, which stay whole on the slab but are arranged anew, and its energy is taken against the layer alone, as its own search arranged it, which needn't be the lowest way. What is added can squeeze the spectators into the rest of a small cell, which can cost more than on a wide face at this coverage. Only a metal atom that is added, bare or in a complex, may bond to spectators, and not if one of its ligands is their like. Any other bond to one counts as another species, and so as another step. Whether such a layer would form, or last at a process's temperature, isn't tested here.", "the_layer_alone_in_rev-vdW-DF2": {"copies_by_their_bonds": {"N to 3 Mo": 11, "N to 4 Mo": 5}}, "known_errors": ["Against 9 binding energies of H, O and small molecules on Ru, Rh and Ir, derived from measurements, the mean absolute error was 0.33 eV (29% of the mean size) in rev-vdW-DF2, 0.49 (43%) in r²SCAN+rVV10, 0.33 (29%) in optB88-vdW and 0.29 (25%) in RPBE. In rev-vdW-DF2, all of them were too strong. RPBE's error is mostly that of NH₃ and two alkanes, which it binds too weakly or not at all. In rev-vdW-DF2, 7 differences between them of over 0.2 eV (0.61 on average) were 25% off, and 100% had the right sign. So rev-vdW-DF2 missed our pass mark (0.2 eV and 25%, with differences under 50% off and 85% right in sign). Trends between faces are barely tested. No measured case had a halogen, a precursor or a large ligand, or was on Mo or a compound.", "In all 26 whole reactions that were checked against tabulated enthalpies (of metal halides, carbonyls and RuO₄), all four methods put the way from the gaseous precursor to the film too far uphill, by a mean 1.6 to 1.9 eV a molecule (47% to 57% of the mean size). Their spread doesn't show this error, and how it's shared among the steps is unknown.", "That check is of clean faces. Among spectators only two values were checked, water's binding among O on Ru and CO's barrier to burning among O on Rh (with 0.44 of a layer, against the measured 0.5), and the mean absolute error was 0.18 eV (20% of the mean size) in rev-vdW-DF2, 0.33 (37%) in r²SCAN+rVV10, 0.18 (21%) in optB88-vdW and 0.27 (30%) in RPBE. These are too few for a pass.", "A lower arrangement may exist. A fragment that is no step's reactant has seldom had such a start.", "Of 161 random states and tops on covered faces, a search twice as long from another seed found one lower by over 0.1 eV for 29 (18%), by 1.12 eV at most, and only a higher one for 25. It found one for 1 of the 2 that had none.", "In 14 random cases with no spin in the narrower cells, VASP's r²SCAN+rVV10 gave the saddles' heights over their two ends within 0.008 eV of this program's on average (1.0% of their mean size), and 0.04 eV at worst."], "search": "The learned potential PET-MAD relaxed 56 starts, and then 48 changes to the lowest. The starts brought the free molecule down onto the layer or into a hole in it, or took its poses from the clean face, so a lower form may lie behind a barrier. Another learned potential relaxed the lowest again. DFT relaxed 5 of the proposed structures.", "reaction": "Mo(C6H6)2(g) → Mo(C6H6)2*", "its_energy_eV": {"covered": {"rev-vdW-DF2": -1.14, "r²SCAN+rVV10": -1.69, "optB88-vdW": -1.11, "RPBE": 0.82, "range": "2.51 eV, 211% of their mean size (0.58 eV without RPBE)", "signs": "differ, but only by RPBE's"}, "clean": {"rev-vdW-DF2": -2.0, "r²SCAN+rVV10": -2.25, "optB88-vdW": -1.86, "RPBE": -0.15}}, "rise_from_the_clean_face_eV": {"rev-vdW-DF2": 0.87, "r²SCAN+rVV10": 0.56, "optB88-vdW": 0.75, "RPBE": 0.97, "range": "0.41 eV, 52% of their mean size (0.31 eV without RPBE)", "signs": "agree"}, "in_rev-vdW-DF2": {"bonded": "C to 1 Mo (×4); C to 2 Mo (×2)", "bonded_on_the_clean_face": "C to 3 Mo; C to 1 Mo (×5)", "bonds_to_the_slab_Å": {"C2–Mo(s)": [2.3], "C4–Mo(s)": [2.44, 2.55], "C6–Mo(s)": [2.44, 2.55], "C8–Mo(s)": [2.3], "C10–Mo(s)": [2.47], "C12–Mo(s)": [2.47]}, "own_bonds_Å": {"Mo1–C2": 2.27, "Mo1–C4": 2.39, "C2–C4": 1.47, "Mo1–C6": 2.39, "C4–C6": 1.5, "Mo1–C8": 2.27, "C6–C8": 1.47, "Mo1–C10": 2.33, "C8–C10": 1.46, "Mo1–C12": 2.34, "C2–C12": 1.46, "C10–C12": 1.47, "Mo1–C14": 2.23, "Mo1–C16": 2.27, "C14–C16": 1.43, "Mo1–C18": 2.27, "C16–C18": 1.42, "Mo1–C20": 2.24, "C18–C20": 1.43, "Mo1–C22": 2.28, "C20–C22": 1.43, "Mo1–C24": 2.25, "C14–C24": 1.44, "C22–C24": 1.42}, "bader_charge_e": -0.79, "bader_charges_e": {"Mo1": 1.07, "C2": -0.28, "C4": -0.28, "C6": -0.27, "C8": -0.28, "C10": -0.25, "C12": -0.25, "C14": -0.14, "C16": -0.11, "C18": -0.12, "C20": -0.14, "C22": -0.11, "C24": -0.12}, "work_function_eV": {"the_layer_alone": 3.08, "with_it": 3.12}, "wavenumbers_cm-1": "39 40 45 88 94 109 156 172 229 291 304 309 327 349 359 374 385 423 456 470 527 541 580 600 606 690 697 732 765 769 781 793 804 814 825 835 839 872 875 899 939 954 969 981 987 1047 1048 1094 1098 1108 1115 1239 1265 1301 1321 1322 1327 1338 1377 1403 1415 1422 1455 3052 3056 3061 3064 3066 3067 3069 3070 3071 3076 3077 3081", "to_the_nearest_spectators_Å": ["H5–N(l) 2.84", "H7–N(l) 2.84", "C4–N(l) 2.90"], "structure_Å": "Mo1 0.00 0.00 3.89; C2 -0.89 -1.18 2.17; H3 -1.49 -2.05 2.45; C4 0.57 -1.31 1.98; H5 1.00 -2.25 2.32; C6 1.43 -0.09 1.98; H7 2.46 -0.18 2.32; C8 0.81 1.24 2.17; H9 1.43 2.10 2.45; C10 -0.64 1.35 2.11; H11 -1.09 2.31 2.38; C12 -1.49 0.15 2.10; H13 -2.54 0.24 2.38; C14 -1.39 -0.19 5.63; H15 -2.47 -0.30 5.61; C16 -0.54 -1.33 5.66; H17 -0.98 -2.33 5.63; C18 0.87 -1.18 5.62; H19 1.51 -2.06 5.57; C20 1.45 0.13 5.59; H21 2.53 0.25 5.55; C22 0.60 1.28 5.68; H23 1.04 2.28 5.66; C24 -0.81 1.13 5.67; H25 -1.45 2.01 5.67; Mo(s) -0.87 -1.30 -0.13; Mo(s) 1.84 -1.29 -0.10; Mo(s) 0.94 1.26 -0.13; Mo(s) -1.76 1.25 -0.10; N(l) 1.36 -4.84 1.20; N(l) 5.02 0.34 1.20; N(l) 3.18 -2.25 1.15"}, "run_times": ["a search for a fragment's layers with the learned potential PET-MAD (158 atoms): 1,638 s on 16 vCPUs (AMD EPYC).", "anneals by molecular dynamics, and relaxations with a learned potential, and not DFT (132 atoms): 91 s on one shared H100.", "relaxations with a learned potential, and not DFT, 2 runs (132 to 157 atoms): 2 to 3 s each on one shared H100.", "rev-vdW-DF2 relaxation of a slab in our DFT code, 10 runs (132 to 157 atoms): 108 to 5,081 s each on 16 vCPUs (AMD EPYC, Intel Xeon).", "rev-vdW-DF2 single point on a slab in our DFT code, with a search for lower electronic states, 2 runs (132 atoms): 95 to 400 s each on 16 vCPUs (AMD EPYC).", "a search for a fragment's poses with the learned potential PET-MAD (125 atoms): 539 s on 16 vCPUs (AMD EPYC).", "a search for a fragment's poses among spectators with the learned potential PET-MAD (157 atoms): 916 s on 16 vCPUs (Intel Xeon).", "a run of our DFT code that needed more memory, 3 runs (132 to 157 atoms): 207 to 700 s each on 16 vCPUs (AMD EPYC, Intel Xeon).", "rev-vdW-DF2 single point on a slab in our DFT code, with a search for lower electronic states, 3 runs (132 to 157 atoms): 460 to 620 s each on 32 vCPUs (AMD EPYC, Intel Xeon).", "r²SCAN+rVV10 single point on a slab in our DFT code, with a search for lower electronic states, 2 runs (132 to 157 atoms): 609 to 1,555 s each on 16 vCPUs (AMD EPYC, Intel Xeon).", "optB88-vdW single point on a slab in our DFT code, with a search for lower electronic states, 2 runs (132 to 157 atoms): 192 to 213 s each on 16 vCPUs (AMD EPYC).", "RPBE single point on a slab in our DFT code, with a search for lower electronic states, 2 runs (132 to 157 atoms): 140 to 186 s each on 16 vCPUs (AMD EPYC).", "rev-vdW-DF2 force constants of an adsorbate by finite differences in our DFT code, 5 runs (157 atoms): 1,291 to 2,102 s each on 16 vCPUs (AMD EPYC, Intel Xeon)."]}